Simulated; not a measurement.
{"formula": "HfRhAl2", "space_group": "Cmcm", "property": "optical response and colour of a metal", "method": {"name": "r²SCAN", "program": "dft", "known_error": "In our tests on 21 metals, its reflectance near 633 nm missed the measured one by 4 percentage points in the median, but by 19 to 28 in copper, TiN and AuAl₂, and in an earlier test by 38 in VN."}, "notes": ["The spectrum is that of independent particles, without local fields or spin–orbit coupling. The free electrons' damping isn't calculated, but taken as 0.1 eV. The transitions between bands are smeared by 0.1 eV, and their lifetimes, which would smooth peaks and dips, are left out.", "A reflectance is a flat surface's at normal incidence, and the colour is that of its mirror reflection in daylight. They and ε are means over polarisations. The film is free-standing and has that mean ε, and the sunlight is AM1.5G. The sphere is far smaller than the wavelength, and a value for a range is a mean over photon energy.", "The lowest plasmon is taken as the first energy at which ε₁ rises through zero with an ε₂ under 2, or under 5 if that zero is sharp. The strongest peak of energy loss can lie far higher. Over 8 eV ε₁ often grazes zero, so the plasmon can be many eV wide, and another zero could have counted. Its energy hasn't been tested against measurement."], "values": {"unscreened_plasma_energy_of_free_electrons_eV": 4.15, "least_unscreened_plasma_energy_over_polarisations_eV": 2.95, "polarisation_of_plasmon_and_onset": "along a", "lowest_plasmon_eV": 18.22, "interband_onset_eV": null, "reflectance_percent": {"450 nm": 44, "550 nm": 52, "633 nm": 54, "650 nm": 55}, "permittivity_at_633_nm": {"ε1": -1.3, "ε2": 19}, "interband_ε2": {"0.5 eV": 35, "0.75 eV": 29, "1 eV": 34, "1.25 eV": 33, "1.5 eV": 26, "2 eV": 19, "3 eV": 11, "5 eV": 8.9}, "plasmonic_quality_−ε1/ε2_at_633_nm": 0.07, "colour_CIELAB": {"L*": 77, "a*": -1, "b*": 7, "C*": 7}, "sunlight_absorbed_by_an_opaque_piece_percent": 43, "daylight_through_a_10_nm_film_percent": 27, "width_of_hyperbolic_range_eV": 0.0, "absorption_of_a_small_sphere_in_water_um2_per_um3": {"400 to 700 nm": 17, "700 to 1350 nm": 5.1}, "mean_interband_ε2_from_800_to_2500_nm": 31}, "structure": {"cell": {"a": 4.135, "b": 9.616, "c": 6.659}, "sites": [["Hf", "4c", 0, 0.0719, 0.25], ["Rh", "4c", 0, 0.7921, 0.25], ["Al", "8f", 0, 0.3614, 0.0503]], "relaxed_in": "r²SCAN", "starting_structure": "a guess, made by putting other elements into a known structure and scaling its cell"}, "ground_state": {"method": "r²SCAN", "program": "dft", "energy_above_hull_meV_per_atom": 54, "magnetic_order": "none"}, "notes_on_the_results": {"notes": ["The free electrons' plasma energy is 4.15 eV (5.1 along a, 4.1 along b and 3.0 along c). The plasmon is given for light polarised along a, where the crystal conducts best. That polarisation's ε₁ first rises through zero at 2.58 eV, but with an ε₂ of 7.6 that is too damped to count as a plasmon. The lowest zero that is sharp, or has little loss, is the plasmon at 18.22 eV.", "For light polarised along a, the ε₂ of the transitions between bands is already over 1 at 0.3 eV, the lowest energy that is looked at, so no onset is given. A clear window, in which it stays under 1 just above the plasmon, is looked for only where the plasmon lies under 5 eV.", "At 633 nm, depending on the polarisation, it reflects 52% along a, 58% along b and 53% along c, a contrast of 5 points by the unrounded values.", "The absorption of a small sphere of it in water has no strong, clear peak between 0.5 and 5 eV, but rises to 50 μm² per μm³ by 5 eV. The sphere's plasmon needs ε₁ near −3.5 and a small ε₂.", "From 2.08 eV to 3.88 eV, ε₁ is negative for one polarisation and positive for another, and that is the widest of several such stretches. But to count as hyperbolic it has to be larger in size than ε₂ in both, and no such range is 0.05 eV wide. Within that stretch it comes nearest at 2.74 eV, where ε is 2.0 + 6.9i along a, −3.7 + 13i along b and 0.67 + 17i along c."]}, "run_times": {"this_property": ["r²SCAN single point with independent-particle optics (8 atoms, 540 k-points, 270-point k-mesh for the optics, 110 bands, k·p interpolation between the k-points): 77 s on 4 vCPUs (AMD EPYC)."]}}